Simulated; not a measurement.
{"formula": "Ta3V", "space_group": "Cmcm", "property": "orbital make-up of the electronic states", "method": {"name": "r²SCAN, with Löwdin's projections of the states", "program": "our DFT code", "known_error": "In our tests on 61 crystals, our DFT code and VASP agreed within 0.05 eV on a centre and 1 point on a share nine times in ten, but another choice of orbitals often changes a share by 10 to 60% of itself, and typically moves a centre by 0.1 eV, or by 0.3 for an early metal's d and 0.7 for a metal's p."}, "notes": ["Our DFT code projects the states on free atoms' orbitals, made orthogonal by Löwdin's method, and our own script averages over energy, so counts and shares are approximate.", "A shell's centre is the mean energy of the middle 80% of its filled states, over all its element's atoms, and its marks are the means around their 10% and 90% points. Its count includes its share of the bonds, so a formally empty shell has one too.", "Energies are from the Fermi level, and states are counted down to −17 eV. A shell may have gaps between its marks, so its centre is a mean and needn't be a level. Weight in a distant band can pull a mark far out, and the centre too.", "Densities of states are of both spins, and are converged to about 5%, except beside narrow peaks and in dips. Those at the Fermi level are averaged over about 0.1 eV, so beside a steep edge they take in its tail.", "The rest of the states lies in shells that aren't named, such as most elements' outer s, or in no orbital, as between the atoms. Most metals' empty p shells aren't projected on, so their neighbours' counts and shares take in part of that weight.", "These states are calculated without spin–orbit coupling, which would split Ta 5d.", "The remaining notes are on the crystal's structure and ground state.", "r²SCAN can give a metal moments that are too large, or that the real one lacks, and can choose the wrong order."], "caution": "The crystal's structure or ground state is in some doubt; see the notes after the results.", "structure": {"cell": {"a": 6.485, "b": 9.238, "c": 4.59}, "sites": [["Ta", "4c", 0, 0.1254, 0.25], ["Ta", "8g", 0.2438, 0.3761, 0.25], ["V", "4c", 0, 0.6256, 0.25]], "relaxed_in": "r²SCAN", "starting_structure": "a calculated one from the Alexandria database"}, "values": {"filled_shells": {"Ta 5d": {"electrons_per_atom": 4.1, "centre_eV": -1.83, "lower_mark_eV": -3.8, "upper_mark_eV": -0.4}, "V 3d": {"electrons_per_atom": 3.8, "centre_eV": -1.54, "lower_mark_eV": -3.3, "upper_mark_eV": -0.4}}, "states_at_the_fermi_level_per_eV_per_atom": 1.02, "mean_states_per_eV_per_atom_in_ranges_from_the_fermi_level": {"−1.5 to 0 eV": 1.38, "−0.3 to 0 eV": 1.16, "0 to 0.3 eV": 0.95, "0 to 1.5 eV": 0.67}, "shares_at_the_fermi_level_percent": {"Ta 5d": 62, "V 3d": 22, "the rest": 16}, "states_at_the_fermi_level_per_eV_per_atom_of_its_element": {"Ta 5d": 0.84, "V 3d": 0.91}}, "ground_state": {"method": "r²SCAN", "program": "our DFT code", "energy_above_hull_meV_per_atom": 74, "magnetic_order": "antiferromagnetic"}, "notes_on_the_results": {"notes": ["Within 1.5 eV of the Fermi level the density of states, per eV and atom and averaged over about 0.1 eV, is highest (1.67) at the lower end of that range. Within 1.5 eV of the Fermi level it is lowest (0.33) at +1.20 eV.", "The remaining notes are on the crystal's structure and ground state.", "In its magnetic order, a distortion strains the crystal by up to 0.3% and shifts atoms by up to 0.01 Å, which is averaged out in the structure that is given."]}, "run_times": {"this_property": ["Our DFT code, r²SCAN single point with density of states (16 atoms, 224 k-points, 1,176-point k-mesh for the density of states, spin-polarised): 3.7 min on 16 vCPUs (Intel Xeon)."]}}